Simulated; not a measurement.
{"formula": "Zn4V2O9", "space_group": "P2_1", "property": "relaxed structure and formation energy", "method": {"name": "r²SCAN", "program": "dft", "known_error": "On oxides and halides in our tests, it missed measured formation enthalpies by 0.07 eV per atom and volumes by 1% on average. Its competing phases and elements may have used one too. Put on one zero, their energies agreed within 0.13 meV per atom in nine of ten, but about one magnetic run in fifty ended in another state."}, "notes": ["A learned potential took the relaxation's first steps, and DFT finished it. No distortion of lower symmetry was looked for, except any that an order of spins or orbitals brings, so the crystal may be unstable against one.", "The hull is built from a list of measured and predicted phases of these elements, in the same method. Most of those were relaxed by a learned potential and then loosely by DFT, which in a few left the potential's cell as it was.", "In our tests the cohesive energies of 22 transition metals missed by 0.4 eV per atom on average, and a compound carries its elements' errors in proportion.", "A label such as Zn1 counts that element's sites, in the structure's order.", "The formation energy is relative to hcp Zn, bcc V and O₂ molecules.", "Our list of phases has no other structure of this formula, so none was compared.", "In our tests on thirteen oxides of pentavalent V, the gap in r²SCAN was from 13% narrower than the measured one to 30% wider, and more often wider."], "values": {"formation_energy_eV_per_atom": -2.074, "energy_above_hull_meV_per_atom": 8, "cohesive_energy_eV_per_atom": 4.79, "band_gap_eV": 2.72, "gap_is_direct": false, "least_direct_gap_eV": 2.73, "density_g_per_cm3": 4.67, "volume_Å3_per_atom": 12.03, "magnetic_order": "none", "dimensions_of_bonding": 3, "is_polar": true, "nearest_neighbours_Å": {"V–O": 1.66, "Zn–O": 1.9}, "neighbours": {"Zn1, Zn4, Zn5 and Zn8": "5 O at 1.97 to 2.16 Å", "Zn2 and Zn3": "5 O at 1.92 to 2.25 Å", "Zn6": "4 O at 1.90 to 1.99 Å [ZnO₄ tetrahedron, angles 94 to 121°]", "Zn7": "5 O (4 at 1.97 to 2.08 and 1 at 2.47 Å) [distorted ZnO₅ trigonal bipyramid]", "V1, V2, V3 and V4": "4 O at 1.66 to 1.78 Å [VO₄ tetrahedron, angles 103 to 117°]", "O1": "1 V at 1.78 Å and 3 Zn (1 at 2.00, 1 at 2.08 and 1 at 2.16 Å)", "O2, O3, O5, O6, O8, O11, O12, O13, O14, O15, O17 and O18": "1 V at 1.69 to 1.75 Å and 2 Zn at 1.96 to 2.22 Å", "O4 and O7": "1 V at 1.66 to 1.67 Å and 1 Zn at 1.90 to 1.97 Å (V–O–Zn 155 to 158°)", "O9": "4 Zn (3 at 1.92 to 1.98 and 1 at 2.25 Å)", "O10": "4 Zn (1 at 1.96, 2 at 1.99 and 1 at 2.02 Å)", "O16": "1 V at 1.67 Å and 2 Zn at 1.99 and 2.47 Å"}, "shortest_distances_of_other_pairs_Å": {"Zn–Zn": 2.89, "Zn–V": 3.03, "V–V": 3.6}, "lowest_mixture_of_other_formulas": [{"formula": "Zn3V2O8", "space_group": "Cmce", "share_of_atoms": 0.867, "formation_energy_eV_per_atom": -2.151, "structure_is_from": "the Materials Project"}, {"formula": "ZnO", "space_group": "P6_3mc", "share_of_atoms": 0.133, "formation_energy_eV_per_atom": -1.636, "structure_is_from": "the Materials Project"}], "energy_above_that_mixture_meV_per_atom": 8}, "measured": ["Measured at an unlisted temperature: a = 9.682 Å, b = 8.198 Å, c = 10.312 Å and β = 116.82° (Monatshefte für Chemie 117, 131, 1986; COD 2002364). The relaxed volume is 1.2% smaller. In the measured cell, the relaxed fractional coordinates put every atom within 0.12 Å of its measured place.", "Measured: volume 12.17 Å³/atom (diffraction)."], "structure": {"cell": {"a": 9.668, "b": 8.135, "c": 10.326, "beta": 117.27}, "sites": [["Zn", "2a", 0.0635, 0, 0.2366], ["Zn", "2a", 0.0664, 0.3882, 0.2273], ["Zn", "2a", 0.1936, 0.7517, 0.0823], ["Zn", "2a", 0.2518, 0.0068, 0.7402], ["Zn", "2a", 0.2607, 0.3816, 0.7376], ["Zn", "2a", 0.285, 0.7031, 0.3885], ["Zn", "2a", 0.3976, 0.4536, 0.2069], ["Zn", "2a", 0.4403, 0.0301, 0.2824], ["V", "2a", 0.0425, 0.7037, 0.5565], ["V", "2a", 0.144, 0.1748, 0.0035], ["V", "2a", 0.3598, 0.1894, 0.5202], ["V", "2a", 0.4678, 0.6776, 0.9696], ["O", "2a", 0.0115, 0.1824, 0.0794], ["O", "2a", 0.0581, 0.878, 0.6616], ["O", "2a", 0.0796, 0.5307, 0.6683], ["O", "2a", 0.0716, 0.3144, 0.8707], ["O", "2a", 0.131, 0.1964, 0.6013], ["O", "2a", 0.1377, 0.9768, 0.9455], ["O", "2a", 0.1848, 0.718, 0.5096], ["O", "2a", 0.1863, 0.1892, 0.3658], ["O", "2a", 0.2214, 0.5411, 0.2342], ["O", "2a", 0.2591, 0.8911, 0.2555], ["O", "2a", 0.3205, 0.2277, 0.1486], ["O", "2a", 0.3456, 0.195, 0.8852], ["O", "2a", 0.3461, 0.6294, 0.0454], ["O", "2a", 0.3825, 0.3713, 0.6076], ["O", "2a", 0.3972, 0.0253, 0.6404], ["O", "2a", 0.4154, 0.8555, 0.878], ["O", "2a", 0.4482, 0.5263, 0.8454], ["O", "2a", 0.4987, 0.1765, 0.4597]], "relaxed_in": "r²SCAN", "before_relaxation": {"source": "a measured one from the Crystallography Open Database", "space_group": "P2_1", "cell": {"a": 9.682, "b": 8.198, "c": 10.312, "beta": 116.82}, "sites": [["Zn", "2a", 0.0608, 0, 0.2245], ["Zn", "2a", 0.069, 0.3834, 0.2301], ["Zn", "2a", 0.191, 0.7363, 0.0853], ["Zn", "2a", 0.2501, 0.0014, 0.7419], ["Zn", "2a", 0.2558, 0.3764, 0.7404], ["Zn", "2a", 0.2876, 0.7009, 0.3901], ["Zn", "2a", 0.4009, 0.4464, 0.2129], ["Zn", "2a", 0.4382, 0.022, 0.2811], ["V", "2a", 0.0411, 0.7001, 0.5564], ["V", "2a", 0.1501, 0.1753, 0.0013], ["V", "2a", 0.3594, 0.1831, 0.52], ["V", "2a", 0.4677, 0.6724, 0.9702], ["O", "2a", 0.014, 0.1858, 0.08], ["O", "2a", 0.055, 0.8748, 0.66], ["O", "2a", 0.075, 0.5298, 0.67], ["O", "2a", 0.078, 0.3178, 0.872], ["O", "2a", 0.131, 0.1968, 0.604], ["O", "2a", 0.136, 0.9818, 0.937], ["O", "2a", 0.184, 0.7148, 0.512], ["O", "2a", 0.189, 0.1898, 0.369], ["O", "2a", 0.223, 0.5398, 0.236], ["O", "2a", 0.257, 0.8858, 0.253], ["O", "2a", 0.323, 0.2238, 0.152], ["O", "2a", 0.345, 0.1888, 0.89], ["O", "2a", 0.349, 0.6248, 0.048], ["O", "2a", 0.382, 0.3698, 0.605], ["O", "2a", 0.392, 0.0208, 0.639], ["O", "2a", 0.413, 0.8488, 0.878], ["O", "2a", 0.448, 0.5228, 0.844], ["O", "2a", 0.499, 0.1728, 0.461]]}}, "notes_on_the_results": {"notes": ["Through its 4 to 5 O, each Zn shares edges with 1 to 3 Zn, and corners with 1 to 5 Zn (Zn–O–Zn 103 to 130°) and 2 to 5 V. Through its 4 O, V1 shares corners with 7 Zn. Through their 4 O, V2 to V4 each share corners with 8 Zn.", "The relaxed crystal is itself among the listed phases, one from the Materials Project, and the Materials Project or the COD lists a sample in its space group.", "No moments survive from a start with parallel spins.", "The band gap is indirect, from the zone-boundary point k = (0.5, 0, 0) to a point near k = (0.2, 0, −0.3). The least direct gap lies at Γ. Here k is in the reciprocal axes of the conventional cell."]}, "run_times": {"relaxation_and_ground_state": ["The learned potential PET-OMat, first guess at the structure, which DFT may not use (60 atoms): 16 s on 4 vCPUs (AMD EPYC).", "r²SCAN single point (60 atoms, 16 k-points, spin-polarised): 84 s on 4 vCPUs (Intel Xeon 6975P-C).", "r²SCAN single point (60 atoms, 60 k-points): 62 s on 16 vCPUs (Intel Xeon).", "r²SCAN relaxation (60 atoms, 16 k-points, 6 steps): 27 s on 16 vCPUs (AMD EPYC).", "r²SCAN single point with band energies (60 atoms, 16 k-points, bands at 77 k-points): 1.9 min on 16 vCPUs (AMD EPYC).", "r²SCAN single point with band energies (60 atoms, 16 k-points, bands at 37 k-points): 2.2 min on 4 vCPUs (AMD EPYC 9R45).", "Together these used 70 vCPU-minutes."]}}